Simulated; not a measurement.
{"formula": "Cu2AlBSe4", "space_group": "I-4", "property": "band gap under pressure", "method": {"name": "r²SCAN, from cells of slightly less and more volume with the shape and atoms relaxed, at 0 K", "program": "dft", "known_error": "In our tests of r²SCAN on nine mostly stiff crystals without moments, the gap's dE/d ln V was on average 1.0 eV from the measured one and its dE/dP 7 meV per GPa, though a soft crystal's error per GPa can be many times that."}, "notes": ["The remaining notes are on the crystal's structure and ground state.", "r²SCAN puts Cu's and Ag's filled d levels too high, so such a compound's gap is typically 0.6 to 1.1 eV too narrow, and can close."], "caution": "Some of these results are doubtful; see the notes after them.", "structure": {"cell": {"a": 5.424, "c": 10.442}, "sites": [["Cu", "2a", 0, 0, 0], ["Cu", "2c", 0, 0.5, 0.25], ["Al", "2b", 0, 0, 0.5], ["B", "2d", 0, 0.5, 0.75], ["Se", "8g", 0.222, 0.2754, 0.8645]], "relaxed_in": "r²SCAN", "starting_structure": "a calculated one from the Open Quantum Materials Database"}, "values": {"gap_slope_with_pressure_meV_per_GPa": null, "gap_slope_with_log_volume_eV": null, "least_direct_gap_slope_with_log_volume_eV": null, "hydrostatic_bulk_modulus_GPa": 83.1}, "ground_state": {"method": "r²SCAN", "program": "dft", "energy_above_hull_meV_per_atom": 35, "band_gap_eV": 1.83, "magnetic_order": "none"}, "notes_on_the_results": {"notes": ["With 2% less and more volume (steps of 0.02 in ln V), and the shape and atoms relaxed, the pressure changes by +1.74 and −1.58 GPa, which is a bulk modulus of 83.1 GPa. Each 1% of volume changes a by 0.36% and c by 0.29%.", "The r²SCAN gap changes by +82 meV when squeezed and by −123 meV when stretched. Those make no single slope. The squeezed side alone gives a dE/d ln V of −4.08 eV and the stretched side −6.13, and neither counts as a result.", "The least direct gap changes by +82 meV when squeezed and by −123 meV when stretched. Those make no single slope. The squeezed side alone gives a dE/d ln V of −4.08 eV and the stretched side −6.13, and neither counts as a result."]}, "run_times": {"this_property": ["r²SCAN relaxation in a fixed cell, 5 runs (8 atoms, 245 k-points): from 7 s (1 step) to 13 s (2 steps) on 16 vCPUs (AMD EPYC), summing to 50 s.", "r²SCAN single point with band energies, 3 runs (8 atoms, 75 k-points, bands at 24 k-points): 8 s each on 4 vCPUs (AMD EPYC), summing to 24 s.", "Together these used 15 vCPU-minutes."]}}